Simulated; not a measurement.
{"formula": "Mg5ZrAu6", "space_group": "Immm", "property": "Bader charges", "method": {"name": "r²SCAN, with Bader's analysis of the density", "program": "our DFT code", "known_error": "In our tests on over 100 crystals, our DFT code's and VASP's mean charges of an element differed by 0.01 e in the median, and by about 0.3 e at most, in perchlorates, where our DFT code's match a calculation with all the electrons."}, "notes": ["A Bader charge is not an oxidation state: in a salt it's usually smaller, and in an alloy it also counts how the atoms share the space.", "Our own script averages the atoms' charges, and gives any maximum of the density on a bond between two like atoms of a non-metal or metalloid to those atoms.", "Electrons between the atoms, as in an electride, count as an atom's unless the density has a maximum there.", "The values leave out spin–orbit coupling."], "values": {"mean_charges_e": {"Mg": 1.62, "Zr": 1.76, "Au": -1.64}, "mean_basin_volumes_Å3": {"Mg": 5.8, "Zr": 13.4, "Au": 29.1}}, "structure": {"cell": {"a": 4.676, "b": 6.61, "c": 14.038}, "sites": [["Mg", "2a", 0, 0, 0], ["Mg", "4i", 0, 0, 0.3315], ["Mg", "4j", 0.5, 0, 0.1674], ["Zr", "2d", 0.5, 0, 0.5], ["Au", "4h", 0, 0.2483, 0.5], ["Au", "8l", 0, 0.2471, 0.1653]], "relaxed_in": "r²SCAN", "starting_structure": "a calculated one from the Alexandria database"}, "ground_state": {"method": "r²SCAN", "program": "our DFT code", "energy_above_hull_meV_per_atom": 31, "magnetic_order": "none"}, "notes_on_the_results": {"notes": ["The remaining notes are on the crystal's structure and ground state.", "The crystal's relaxation began in space group C2/m with 12 atoms in the primitive cell, and ended within 0.03 Å of the higher symmetry of space group Immm."]}, "run_times": {"this_property": ["Our DFT code, r²SCAN single point with Bader charges (12 atoms, 432 k-points): 22 s on 16 vCPUs (Intel Xeon)."]}}